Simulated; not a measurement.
{"formula": "Sc3Te", "space_group": "Pnma", "property": "a calculation that gave no result", "of": {"calculation": "magnetocrystalline anisotropy", "settings": {"functional": "r2SCAN", "self-consistent": false}}, "method": {"name": "magnetocrystalline anisotropy, for the crystal as relaxed in r²SCAN", "program": "dft"}, "caution": "The crystal's structure or ground state is in some doubt; see the notes after the results.", "structure": {"cell": {"a": 6.826, "b": 9.192, "c": 6.184}, "sites": [["Sc", "4c", 0.0169, 0.25, 0.1553], ["Sc", "8d", 0.1999, 0.0372, 0.6196], ["Te", "4c", 0.3775, 0.25, 0.9012]], "relaxed_in": "r²SCAN", "starting_structure": "a calculated one from the Alexandria database"}, "ground_state": {"method": "r²SCAN", "program": "dft", "energy_above_hull_meV_per_atom": 50, "magnetic_order": "antiferromagnetic"}, "notes_on_the_results": {"notes": ["The anisotropy is not settled, since the spins' response to spin–orbit coupling could not be solved.", "The remaining notes are on the crystal's structure and ground state.", "Another structure of this formula, one from Alexandria in space group Cmcm, lies 30 meV per atom below the crystal.", "DFT often gives a metal weak moments that the real one lacks, so this one's may not be real."]}, "run_times": {"this_calculation": ["r²SCAN single point with force-theorem magnetic anisotropy, stopped by an error (16 atoms, 96 k-points, spin-polarised): 2.1 min on 16 vCPUs (AMD EPYC)."]}}